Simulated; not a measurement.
{"formula": "Fr2CuF6", "space_group": "I4/mmm", "property": "electric field gradients and quadrupole couplings", "method": {"name": "r²SCAN", "program": "dft", "known_error": "In our tests on 74 crystals, none a known magnet or with a U, 83 quadrupole couplings lay typically 10% from the measured ones, but small ones can be far off, and in four salts with nearly degenerate d orbitals Fe's Mössbauer splittings were mostly 1.6 to 3 times too large."}, "notes": ["The gradients are for atoms at rest. Vzz is the tensor's principal value of largest size. A coupling is the size of eQVzz/h, for the isotope's tabulated quadrupole moment Q (Stone, IAEA, INDC(NDS)-0833, 2021). A site's number counts its element's sites in the structure's order.", "We haven't compared a gradient at Fr with measurement, so the known error doesn't cover it.", "The gradients are those of the magnetic state, whose order, uneven filling of the orbitals or slight distortion can give a site a gradient or an asymmetry that the structure's symmetry forbids. Where it makes a site's atoms differ, the largest is given. An NQR line leaves out the hyperfine field of that order, which would split it.", "The values leave out spin–orbit coupling.", "The remaining notes are on the crystal's structure and ground state.", "Nearly all the compounds of Fr from which the hull is built are copies of like elements' compounds, so a missing competing phase is likelier than usual.", "r²SCAN can choose the wrong magnetic order, or give one to a crystal that really has none."], "caution": "The crystal's structure or ground state is in some doubt; see the notes after the results.", "structure": {"cell": {"a": 6.566, "c": 8.827}, "sites": [["Fr", "4d", 0, 0.5, 0.25], ["Cu", "2a", 0, 0, 0], ["F", "4e", 0, 0, 0.1989], ["F", "8h", 0.2004, 0.2004, 0]], "relaxed_in": "r²SCAN", "starting_structure": "a guess, made by putting other elements into another crystal's structure, with its cell estimated from like compounds, by learned potentials and a fit to DFT's volumes"}, "values": {"sites": {"Fr": {"Vzz_1e21_V_per_m2": -0.65, "asymmetry": 0.0}, "Cu": {"Vzz_1e21_V_per_m2": 14.5, "asymmetry": 0.0, "Vzz_axis": "along c (towards a neighbouring F)", "isotope": "63Cu", "quadrupole_coupling_size_MHz": 76.9, "highest_NQR_line_MHz": 38.4}, "F1": {"Vzz_1e21_V_per_m2": 26.5, "asymmetry": 0.0}, "F2": {"Vzz_1e21_V_per_m2": 19.3, "asymmetry": 0.01}}}, "ground_state": {"method": "r²SCAN", "program": "dft", "energy_above_hull_meV_per_atom": 0, "magnetic_order": "ferromagnetic", "kind_of_order_is_decided_in_this_method": false}, "notes_on_the_results": {"notes": ["By Löwdin's projections, Cu's d orbitals hold 8.71 electrons, and dxy + dx²−y² − (dxz + dyz)/2 − dz² is +0.33, with z along the axis of Vzz. These counts move charge from anions to cations, so they compare only between sites with like neighbours, and to about 0.03 electron. A positive imbalance makes Vzz more positive, but uneven p orbitals, which aren't counted, often outweigh it.", "The remaining notes are on the crystal's structure and ground state.", "The crystal's relaxation began in space group Fm-3m with 9 atoms in the primitive cell, and didn't keep that symmetry.", "The magnetic order is undecided, since the lowest states are too close to rank with confidence.", "Without a U, the gap in r²SCAN of a compound with moments on an open d shell can be several times too narrow."]}, "run_times": {"this_property": ["r²SCAN single point with electric field gradients (9 atoms, 192 k-points, spin-polarised): 40 s on 4 vCPUs (Intel Xeon).", "r²SCAN single point (9 atoms, 192 k-points, spin-polarised): 49 s on 4 vCPUs (Intel Xeon).", "Together these used 5.9 vCPU-minutes."]}}